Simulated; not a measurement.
{"formula": "CsPbInF6", "space_group": "Imma", "property": "spin–orbit splittings at the band edges", "method": {"name": "r²SCAN with spin–orbit coupling", "program": "dft", "known_error": "In our tests on 11 semiconductors with no atom heavier than tellurium, r²SCAN's split-off energies were typically 5% under the measured ones (in Carrier and Wei, arXiv:cond-mat/0403409), while its gaps are usually too narrow, and its spin splittings have had only one test against measurement (Sakano et al., arXiv:1205.3005)."}, "notes": ["The bands, and so the gap, were made self-consistent with spin–orbit coupling, with no atom moved.", "The crystal has an inversion, which with time reversal keeps every level twofold, so no band's spins are split.", "Coordinates of k are in the reciprocal axes of the conventional cell.", "The remaining notes are on the crystal's structure and ground state.", "Without spin–orbit coupling, the gap in r²SCAN of a halide of Tl or Pb is typically about 10% too narrow.", "With spin–orbit coupling a gap in r²SCAN is usually too narrow, so it needn't be nearer the real one than the gap without."], "structure": {"cell": {"a": 7.969, "b": 8.142, "c": 10.852}, "sites": [["Cs", "4e", 0, 0.25, 0.5991], ["Pb", "4a", 0, 0, 0], ["In", "4c", 0.25, 0.25, 0.25], ["F", "4e", 0, 0.25, 0.1873], ["F", "4e", 0, 0.25, 0.8842], ["F", "16j", 0.2244, 0.0724, 0.3834]], "relaxed_in": "r²SCAN", "starting_structure": "a calculated one from the Alexandria database"}, "values": {"r²SCAN_gap_without_the_coupling_eV": 4.14, "r²SCAN_gap_with_the_coupling_eV": 3.93, "valence_top_at": "zone-boundary point k = (0.5, 0, 0.5)", "conduction_bottom_at": "zone-boundary point k = (0, 0, 1)", "valence_spin_splitting_meV": 0, "valence_spin_splitting_coefficient_α_eV_Å": 0, "conduction_spin_splitting_meV": 0, "conduction_spin_splitting_coefficient_α_eV_Å": 0}, "ground_state": {"method": "r²SCAN", "program": "dft", "energy_above_hull_meV_per_atom": 37, "magnetic_order": "none"}, "notes_on_the_results": {"notes": ["Without the coupling, neither edge is a threefold level that lies clear of the other bands, so no split-off energy is given."]}, "run_times": {"this_property": ["r²SCAN+SOC single point with band energies (18 atoms, 3×3×3 k-mesh, with a search for the band edges over many further k-points): 8 s on 16 vCPUs (AMD EPYC)."]}}